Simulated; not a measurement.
{"material": "amorphous Sc₂O₃", "defect": "C in place of Sc", "method": "These results are calculated by density functional theory, in the hybrid HSE06 unless a key names another functional. The film is modelled by 6 periodic cells, with no surface, which were chosen from 11 for a low energy and a wide gap. First the learned potential PET-MAD-S 1.6 quenched them from the melt at about 300 K/ps, with springs to keep hot anions from pairing. r²SCAN then aged each by keeping whichever of over 100 local disturbances lowered it, and r²SCAN+rVV10 relaxed it to zero stress. Plain r²SCAN then relaxed its atoms once more. Each site is a random Sc atom of a cell. The film only relaxes about the defect, and isn't melted or annealed with it, so an impurity that was there during growth may be bonded otherwise. Our plane-wave PAW DFT code relaxed each charge at fixed volume and spin, first in r²SCAN (500 eV) from distorted starts and from the neighbouring charges' structures, and then in HSE06 (450 eV) from the best of those, at Γ. Spin–orbit coupling and zero-point motion are left out. Charged cells have Kumagai and Oba's correction, and vertical levels that of Gake et al., both in our own code, with the film's dielectric constants from perturbation theory in r²SCAN, at Γ in one to three of its cells.", "known_error": "In our tests, mostly on vacancies, H and main-group guests in oxides and nitrides, a site's thermodynamic level in HSE06 moved by 0.05 eV in VASP at the same structures (root mean square), by 0.2 in a cell four times as large, and by 0.2 with 60% more starts, which moved a mean of six sites by 0.1. Most hardly moved, and a few by 1 eV or more. Those starts moved HSE06's vertical levels by 0.4 eV, and formation energies in both HSE06 and r²SCAN by 0.2, apart from two sites in Si₃N₄. Where we compared them, HSE06's gaps of such cells lay from about 1.5 eV under measured ones (SiO₂ and AlN) to about 1 over (Nb₂O₅), so whether a level near an edge is in a real film's gap isn't settled.", "check_against_measurements": "In HSE06, eleven vertical levels in amorphous oxides were 0.9 eV from measured absorption, photoemission and detrapping energies (root mean square), which misses our bar of 0.6, though an absorption also has the attraction that these leave out. The error in a change was 1.2 eV, against 2.1 for predicting none. HSE06's thermodynamic levels in two silicate glasses failed against redox potentials in melts: under 80% of pairs were in order, and changes were worse than predicting none. A melt compensates each charge and these cells don't, and the errors follow the defect's charge, by about 1 eV for each unit.", "definitions": "A level is the Fermi level at which two relaxed charges are equal in energy, whatever barrier lies between them. A vertical level keeps the atoms of its first charge, and has no attraction between electron and hole. Each method's edges are its own highest filled and lowest empty levels of the same cell with nothing added. They can be tail states, and they and the film's own traps can lie on the miscoordinated atoms that a fast quench leaves. U is the level at which a charge gains an electron less that at which it loses one. It is given only at sites where every carrier is on or beside the defect, and the spin on the C changes in both steps with no bond between anions made or broken, so its mean needn't be the difference of the mean levels. A carrier counts as spread if under about half of it lies in a sphere of 15 atoms' volume. So small a cell can't hold a shallow, hydrogen-like state. A state with no unpaired electron is spin-restricted. Each method has its own state of each charge, which is the lowest that it found, except that one with a spread carrier has to be 0.7 eV lower to count, and one with a carrier trapped elsewhere 0.5 eV. Charges that weren't tried can be lower, as the film itself can trap further carriers. A bond is any contact within 0.45 Å of the covalent radii's sum that no third atom bridges at over 80°. Formation energies have the Fermi level at the method's own valence edge, and exchange atoms with graphite and hcp Sc. They leave out what the glass itself gained, where undoing the defect shows a gain. If the C held all the change, its formal valence would be the charge plus 3. An atom's spin or share is that in its Voronoi cell.", "charges_tried": ["+1", "0", "−1"], "site": "4 of 6", "place_angstrom": [1.66, 4.04, 9.36], "bonds_of_the_Sc_that_was_there_in_r2scan": "O at 1.95, O at 2.01, O at 2.10, O at 2.13, O at 2.20 Å", "the_host_cells_atoms_by_number_of_bonds_in_r2scan": {"O": {"3": 13, "4": 43, "5": 7}, "Sc": {"5": 8, "6": 32, "7": 2}}, "structure_before_relaxing_made_from_the_r2scan_host": {"lattice_angstrom": [[11.027, -0.122, -0.189], [-0.12, 10.62, 0.17], [-0.19, 0.171, 10.776]], "positions_angstrom": {"O1": [2.89, 3.08, 10.77], "O2": [1.71, 7.63, 6.31], "O3": [9.1, 9.19, 2.52], "O4": [2.95, 7.36, 9.34], "O5": [10.65, 0.15, 7.75], "O6": [8.34, 1.77, 1.38], "O7": [5.42, 10.42, 2.35], "O8": [5.38, 1.63, 0.07], "O9": [8.6, 3.64, 9.01], "O10": [4.48, 5.34, 0.27], "O11": [9.45, 4.36, 0.92], "O12": [4.14, 10.11, 10.25], "O13": [6.62, 3.95, 1.01], "O14": [6.63, 7.41, 5.62], "O15": [5.94, 8.07, 9.3], "O16": [0.76, 5.6, 4.47], "O17": [7.19, 2.51, 3.78], "O18": [2.58, 1.16, 2.16], "O19": [5.64, 10.41, 7.6], "O20": [5.43, 2.51, 8.28], "O21": [4.78, 2.36, 5.37], "O22": [0.58, 3.05, 1.67], "O23": [3.97, 7.84, 4.57], "O24": [7.42, 6.65, 0.58], "O25": [2.36, 10.09, 7.26], "O26": [10.72, 2.45, 6.21], "O27": [9.4, 1.03, 9.89], "O28": [2.3, 2.55, 6.88], "O29": [0.96, 5.65, 10.34], "O30": [1.84, 0.39, 9.85], "O31": [2.12, 5.39, 2.17], "O32": [0.4, 8.61, 9.09], "O33": [4.26, 7.55, 1.46], "O34": [9.73, 8.74, -0.01], "O35": [9.16, 7.34, 4.22], "O36": [3.1, 5.13, 5.84], "O37": [6.96, 10.06, 10.73], "O38": [10.52, 9.24, 5.62], "O39": [3.54, 4.68, 8.58], "O40": [1.35, 8.22, 3.77], "O41": [11.09, 0.06, 1.25], "O42": [9.83, 6.76, 6.66], "O43": [10.41, 6.72, 1.72], "O44": [6.25, 4.98, 9.05], "O45": [6.51, 7.95, 2.59], "O46": [0.88, 5.03, 7.56], "O47": [1.72, 0.42, 4.64], "O48": [4.54, 7.12, 7.3], "O49": [4.6, 2.7, 2.71], "O50": [0.0, 3.03, 9.31], "O51": [5.93, 4.58, 6.08], "O52": [9.88, 0.93, 3.95], "O53": [4.34, 10.42, 4.97], "O54": [9.8, 3.81, 3.63], "O55": [8.12, 8.81, 7.96], "O56": [1.45, 8.19, 0.75], "O57": [7.37, 5.39, 3.35], "O58": [1.94, 3.0, 3.96], "O59": [8.65, 4.44, 6.41], "O60": [4.61, 5.44, 3.57], "O61": [9.11, 6.43, 9.35], "O62": [7.87, 1.87, 6.7], "O63": [7.07, 10.08, 5.03], "Sc64": [2.46, 9.35, 9.08], "Sc65": [-0.14, 10.44, 10.15], "Sc66": [5.54, 8.98, 0.95], "Sc67": [8.99, 9.73, 4.45], "Sc68": [4.95, 6.31, 5.55], "Sc69": [5.68, 6.03, 1.89], "Sc70": [2.48, 6.34, 7.51], "Sc71": [3.37, 0.88, 0.34], "Sc72": [5.64, 3.76, 4.16], "Sc73": [2.7, 3.39, 2.0], "Sc74": [1.22, 3.93, 5.71], "Sc75": [6.25, 1.68, 1.88], "Sc76": [0.05, 4.94, 2.54], "Sc77": [2.6, 6.38, 3.9], "Sc78": [10.13, 2.63, 0.06], "Sc79": [8.93, -0.09, 0.85], "Sc80": [6.15, 0.87, 5.85], "Sc81": [5.58, 9.08, 4.0], "Sc82": [7.86, 8.22, 9.87], "Sc83": [9.63, 1.86, 7.99], "Sc84": [8.2, 3.71, 2.39], "Sc85": [0.03, 7.37, 5.23], "Sc86": [7.08, 3.67, 7.59], "Sc87": [2.77, 6.6, 0.54], "Sc88": [10.04, 8.7, 7.46], "Sc89": [0.25, 8.77, 2.19], "Sc90": [6.23, 8.53, 7.34], "Sc91": [-0.27, 7.25, 10.59], "Sc92": [9.09, 2.5, 4.99], "Sc93": [2.58, 9.24, 5.36], "Sc94": [3.46, 1.41, 4.06], "Sc95": [4.05, 3.46, 6.97], "Sc96": [4.89, 3.71, 10.18], "Sc97": [5.78, 0.57, 9.27], "Sc98": [9.92, 5.15, 7.85], "Sc99": [8.43, 7.24, 2.36], "Sc100": [8.11, 6.07, 5.29], "Sc101": [7.8, 5.11, 10.37], "Sc102": [4.82, 6.47, 9.22], "Sc103": [1.11, 0.87, 6.58], "Sc104": [0.62, 1.41, 3.02], "C105": [1.66, 4.04, 9.36]}}, "gap_in_hse06_ev": 5.51, "gap_in_r2scan_ev": 4.25, "levels": [{"charges": "+1/0", "above_valence_edge_in_hse06_ev": 4.56, "below_conduction_edge_in_hse06_ev": 0.95, "above_valence_edge_in_r2scan_ev": 3.58}, {"charges": "0/−1", "above_valence_edge_in_hse06_ev": 2.84, "below_conduction_edge_in_hse06_ev": 2.68, "above_valence_edge_in_r2scan_ev": 2.07}, {"charges": "+1/−1", "above_valence_edge_in_hse06_ev": 3.7, "below_conduction_edge_in_hse06_ev": 1.82, "above_valence_edge_in_r2scan_ev": 2.82}], "vertical_levels": [{"from_charge": "0", "to_charge": "+1", "above_valence_edge_in_hse06_ev": 2.28, "below_conduction_edge_in_hse06_ev": 3.23}, {"from_charge": "−1", "to_charge": "0", "above_valence_edge_in_hse06_ev": 1.01, "below_conduction_edge_in_hse06_ev": 4.5}], "u_by_charge_in_hse06_ev": {"0": -1.73}, "states_in_hse06": [{"charge": "+1", "unpaired_electrons": 0, "lowest_of_the_charges_tried_at_fermi_levels": "below 3.70 eV", "formation_energy_in_r2scan_ev": 5.38, "correction_included_in_hse06_ev": -0.09, "bonds_of_the_added_C": "O at 1.27, O at 1.28, O at 1.30 Å", "unpaired_electrons_tried_in_either_method": [0], "starts": {"HSE06": 2, "r²SCAN": 13}, "largest_force_ev_per_angstrom": 0.027, "relaxed_positions_of_atoms_that_moved_over_0.15_angstrom": {"O1": [2.31, 3.72, 10.69], "O7": [5.21, 10.42, 2.08], "O8": [4.99, 1.72, 0.05], "O9": [8.73, 3.57, 8.97], "O12": [4.23, 9.97, 10.18], "O27": [9.61, 1.1, 9.91], "O28": [2.35, 2.43, 6.5], "O29": [1.05, 5.52, 10.31], "O30": [1.98, 0.25, 9.99], "O39": [3.73, 4.73, 8.49], "O46": [0.75, 5.1, 7.35], "O50": [0.33, 3.54, 9.68], "O63": [7.0, 10.04, 4.89], "Sc66": [5.68, 8.86, 0.77], "Sc70": [2.41, 6.2, 7.57], "Sc71": [3.52, 0.39, 0.63], "Sc75": [6.13, 1.8, 1.77], "Sc81": [5.45, 9.17, 3.82], "Sc83": [9.51, 1.76, 7.93], "Sc94": [3.34, 1.53, 4.24], "Sc96": [4.85, 3.79, 10.03], "C105": [1.25, 4.24, 10.22]}}, {"charge": "0", "unpaired_electrons": 1, "carriers": "on or beside the defect", "formation_energy_in_r2scan_ev": 8.96, "bonds_of_the_added_C": "O at 1.32, O at 1.37, O at 1.41 Å", "atoms_with_most_spin": [{"atom": "C105", "spin": 0.63}], "unpaired_electrons_tried_in_either_method": [1], "starts": {"HSE06": 2, "r²SCAN": 20}, "largest_force_ev_per_angstrom": 0.03, "relaxed_positions_of_atoms_that_moved_over_0.15_angstrom": {"O1": [3.02, 3.04, 10.84], "O5": [10.46, 0.1, 7.76], "O6": [8.15, 1.61, 1.66], "O7": [5.25, 10.39, 2.29], "O9": [8.82, 3.75, 8.98], "O17": [7.17, 2.56, 3.94], "O25": [2.11, 10.13, 7.16], "O27": [9.73, 1.39, 10.02], "O28": [2.08, 2.87, 7.2], "O29": [0.16, 5.42, 10.05], "O39": [3.79, 4.78, 8.49], "O46": [0.85, 4.78, 7.46], "O47": [1.71, 0.3, 4.48], "O50": [0.42, 2.97, 8.8], "O52": [10.0, 0.83, 4.11], "O54": [9.9, 3.67, 3.63], "O56": [1.41, 8.04, 0.79], "O57": [7.54, 5.44, 3.35], "O61": [8.96, 6.59, 9.33], "Sc70": [2.51, 6.2, 7.57], "Sc74": [1.09, 3.88, 5.48], "Sc78": [10.74, 3.23, -0.31], "Sc79": [9.01, 0.06, 0.82], "Sc98": [9.93, 5.27, 8.02], "Sc103": [0.6, 0.53, 6.21], "C105": [1.33, 3.6, 8.08]}}, {"charge": "−1", "unpaired_electrons": 0, "carriers": "on or beside the defect", "lowest_of_the_charges_tried_at_fermi_levels": "above 3.70 eV", "formation_energy_in_r2scan_ev": 11.03, "correction_included_in_hse06_ev": 0.21, "bonds_of_the_added_C": "O at 1.30, O at 1.30, Sc at 2.49 Å", "other_minima": [{"uncorrected_energy_over_this_in_hse06_ev": 0.32, "unpaired_electrons": 0}, {"uncorrected_energy_over_this_in_hse06_ev": 1.31, "unpaired_electrons": 0}], "unpaired_electrons_tried_in_either_method": [0, 2], "starts": {"HSE06": 3, "r²SCAN": 36}, "largest_force_ev_per_angstrom": 0.006, "relaxed_positions_of_atoms_that_moved_over_0.15_angstrom": {"O1": [3.08, 3.49, 11.11], "O4": [2.77, 7.12, 9.37], "O5": [10.44, 0.08, 7.78], "O6": [8.06, 1.59, 1.69], "O7": [5.31, 10.33, 2.43], "O9": [8.99, 3.76, 8.88], "O10": [4.73, 5.47, 0.2], "O11": [9.49, 4.19, 0.9], "O14": [6.41, 7.39, 5.49], "O16": [0.6, 5.51, 4.42], "O17": [7.23, 2.55, 4.02], "O20": [5.58, 2.57, 8.38], "O21": [4.71, 2.26, 5.54], "O22": [0.72, 3.11, 1.72], "O23": [3.84, 7.84, 4.32], "O25": [2.08, 10.06, 7.27], "O27": [9.63, 1.39, 10.02], "O28": [2.29, 2.45, 7.53], "O29": [0.46, 5.31, 10.25], "O30": [1.79, 0.0, 10.12], "O31": [2.15, 5.37, 1.94], "O35": [9.16, 7.49, 4.24], "O36": [3.08, 4.88, 6.04], "O39": [3.65, 4.72, 8.72], "O40": [1.19, 8.34, 3.77], "O42": [9.71, 6.84, 6.58], "O44": [6.43, 5.02, 9.04], "O46": [0.71, 5.1, 7.32], "O47": [1.78, 0.28, 4.55], "O49": [4.66, 2.6, 2.92], "O50": [0.8, 2.54, 9.16], "O51": [5.81, 4.59, 6.2], "O52": [10.09, 0.83, 4.22], "O53": [4.39, 10.31, 5.09], "O54": [9.87, 3.56, 3.53], "O56": [1.41, 8.0, 1.07], "O57": [7.59, 5.44, 3.29], "O58": [2.0, 2.86, 4.15], "O60": [4.76, 5.31, 3.53], "Sc64": [2.38, 9.21, 9.08], "Sc68": [4.61, 6.28, 5.4], "Sc70": [2.39, 6.16, 7.55], "Sc71": [3.21, 1.17, 0.09], "Sc72": [5.63, 3.67, 4.34], "Sc73": [2.82, 3.43, 2.29], "Sc75": [6.09, 1.55, 1.92], "Sc77": [2.64, 7.27, 2.58], "Sc78": [10.8, 3.14, -0.24], "Sc79": [8.94, 0.08, 0.84], "Sc87": [2.69, 5.26, -0.13], "Sc88": [9.96, 8.61, 7.55], "Sc89": [0.04, 8.84, 2.2], "Sc94": [3.5, 1.26, 4.09], "Sc95": [4.11, 3.46, 7.16], "Sc96": [5.05, 3.76, 10.24], "Sc98": [9.93, 5.29, 7.8], "Sc101": [7.93, 5.17, 10.39], "Sc103": [0.61, 0.5, 6.23], "C105": [2.03, 2.3, 8.79]}}]}